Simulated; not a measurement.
{"formula": "Nb2C", "space_group": "P-3m1", "property": "orbital make-up of the electronic states", "method": {"name": "r²SCAN, with Löwdin's projections of the states", "program": "our DFT code", "known_error": "In our tests on 61 crystals, our DFT code and VASP agreed within 0.05 eV on a centre and 1 point on a share nine times in ten, but another choice of orbitals often changes a share by 10 to 60% of itself, and typically moves a centre by 0.1 eV, or by 0.3 for an early metal's d and 0.7 for a metal's p."}, "notes": ["Our DFT code projects the states on free atoms' orbitals, made orthogonal by Löwdin's method, and our own script averages over energy, so counts and shares are approximate.", "A shell's centre is the mean energy of the middle 80% of its filled states, over all its element's atoms, and its marks are the means around their 10% and 90% points. Its count includes its share of the bonds, so a formally empty shell has one too.", "Energies are from the Fermi level, and states are counted down to −17 eV. A shell may have gaps between its marks, so its centre is a mean and needn't be a level. Weight in a distant band can pull a mark far out, and the centre too.", "Densities of states are of both spins, and are converged to about 5%, except beside narrow peaks and in dips. Those at the Fermi level are averaged over about 0.1 eV, so beside a steep edge they take in its tail.", "The rest of the states lies in shells that aren't named, such as most elements' outer s, or in no orbital, as between the atoms. Most metals' empty p shells aren't projected on, so their neighbours' counts and shares take in part of that weight.", "The remaining notes are on the crystal's structure and ground state.", "A real form can lie above another if it is made at high pressure or temperature. DFT can also misrank two forms, as r²SCAN puts rutile above anatase, and hcp Co above bcc."], "caution": "The crystal's structure or ground state is in some doubt; see the notes after the results.", "values": {"filled_shells": {"Nb 4d": {"electrons_per_atom": 4.0, "centre_eV": -2.68, "lower_mark_eV": -6.9, "upper_mark_eV": -0.6}, "C 2p": {"electrons_per_atom": 3.2, "centre_eV": -4.41, "lower_mark_eV": -5.7, "upper_mark_eV": -2.5}}, "states_at_the_fermi_level_per_eV_per_atom": 0.27, "mean_states_per_eV_per_atom_in_ranges_from_the_fermi_level": {"−1.5 to 0 eV": 0.68, "−0.3 to 0 eV": 0.34, "0 to 0.3 eV": 0.34, "0 to 1.5 eV": 0.42}, "shares_at_the_fermi_level_percent": {"Nb 4d": 93, "C 2p": 4, "the rest": 4}, "states_at_the_fermi_level_per_eV_per_atom_of_its_element": {"Nb 4d": 0.38, "C 2p": 0.029}}, "structure": {"cell": {"a": 3.133, "c": 4.983}, "sites": [["Nb", "2d", "1/3", "2/3", 0.2504], ["C", "1a", 0, 0, 0]], "relaxed_in": "r²SCAN", "starting_structure": "a calculated one from the Materials Project"}, "ground_state": {"method": "r²SCAN", "program": "our DFT code", "energy_above_hull_meV_per_atom": 11, "magnetic_order": "none"}, "notes_on_the_results": {"notes": ["Within 1.5 eV of the Fermi level the density of states, per eV and atom and averaged over about 0.1 eV, is highest (1.04) at the lower end of that range. Within 1.5 eV of the Fermi level it is lowest (0.24) at −0.05 eV.", "The remaining notes are on the crystal's structure and ground state.", "The crystal lies 11 meV per atom above another structure of this formula, one from the Materials Project in space group Pnma."]}, "run_times": {"this_property": ["Our DFT code, r²SCAN single point with density of states (3 atoms, 1,183 k-points, 7,488-point k-mesh for the density of states): 5 s on 4 vCPUs (AMD EPYC)."]}}